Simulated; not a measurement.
{"formula": "LaMg10Zn2", "space_group": "Fmmm", "property": "relaxed structure and formation energy", "method": {"name": "r²SCAN", "program": "dft", "known_error": "On alloys and other crystals with few anions or none in our tests, it missed measured formation enthalpies by 0.05 eV per atom and volumes by 1.5% on average. Its competing phases and elements may have used one too. Put on one zero, their energies agreed within 0.13 meV per atom in nine of ten, but about one magnetic run in fifty ended in another state."}, "notes": ["A learned potential took the relaxation's first steps, and DFT finished it. No distortion of lower symmetry was looked for, except any that an order of spins or orbitals brings, so the crystal may be unstable against one.", "The hull is built from a list of measured and predicted phases of these elements, in the same method. Most of those were relaxed by a learned potential and then loosely by DFT, which in a few left the potential's cell as it was.", "The states at the Fermi level are averaged over about 0.1 eV.", "A label such as Mg1 counts that element's sites, in the structure's order.", "The formation energy is relative to double hcp La, hcp Mg and hcp Zn.", "Our list of phases has no other structure of this formula, so none was compared."], "structure": {"cell": {"a": 5.709, "b": 14.207, "c": 14.254}, "sites": [["La", "4a", 0, 0, 0], ["Mg", "8d", 0.25, 0, 0.25], ["Mg", "16m", 0, 0.1125, 0.3966], ["Mg", "16m", 0, 0.1805, 0.1691], ["Zn", "8e", 0.25, 0.25, 0]], "relaxed_in": "r²SCAN", "before_relaxation": {"source": "a calculated one from the Alexandria database", "space_group": "Fmmm", "cell": {"a": 5.824, "b": 14.171, "c": 14.218}, "sites": [["La", "4a", 0, 0, 0], ["Mg", "8d", 0.25, 0, 0.25], ["Mg", "16m", 0, 0.1123, 0.3964], ["Mg", "16m", 0, 0.1802, 0.1688], ["Zn", "8e", 0.25, 0.25, 0]]}}, "values": {"formation_energy_eV_per_atom": -0.113, "energy_above_hull_meV_per_atom": 7, "cohesive_energy_eV_per_atom": 1.96, "band_gap_eV": 0.0, "states_at_fermi_level_per_eV_per_atom": 0.34, "unenhanced_sommerfeld_coefficient_mJ_per_K2_per_mol_of_atoms": 0.81, "density_g_per_cm3": 2.95, "volume_Å3_per_atom": 22.23, "magnetic_order": "none", "dimensions_of_bonding": 3, "is_polar": false, "nearest_neighbours_Å": {"Mg–Zn": 2.83, "Mg–Mg": 2.85, "La–Mg": 3.52}, "neighbours": {"La": "16 Mg (4 at 3.52, 8 at 3.59 and 4 at 3.84 Å) and 4 Zn at 3.83 Å", "Mg1": "10 Mg (2 at 2.85, 4 at 2.99 and 4 at 3.15 Å) and 2 La at 3.84 Å [icosahedron]", "Mg2": "2 Zn at 2.83 Å, 8 Mg at 2.95 to 3.38 Å and 2 La at 3.59 Å [distorted icosahedron]", "Mg3": "2 Zn at 2.97 Å, 11 Mg at 3.04 to 3.67 Å and 1 La at 3.52 Å", "Zn": "8 Mg (4 at 2.83 and 4 at 2.97 Å), 2 Zn at 2.85 Å and 2 La at 3.83 Å [icosahedron]"}, "lowest_mixture_of_other_formulas": [{"formula": "LaMg12", "space_group": "I4/mmm", "share_of_atoms": 0.5, "formation_energy_eV_per_atom": -0.069, "structure_is_from": "the Materials Project"}, {"formula": "LaMg8Zn4", "space_group": "I4/mmm", "share_of_atoms": 0.5, "formation_energy_eV_per_atom": -0.171, "structure_is_from": "Alexandria"}], "energy_above_that_mixture_meV_per_atom": 7}, "notes_on_the_results": {"notes": ["The relaxed crystal is itself among the listed phases, one from Alexandria.", "No moments survive from a start with parallel spins."]}, "run_times": {"relaxation_and_ground_state": ["The learned potential PET-MAD, first guess at the structure, which DFT may not use (13 atoms): 15 s on 4 vCPUs (AMD EPYC).", "r²SCAN single point, 3 runs (13 atoms): from 13 s (108 k-points, light settings) to 23 s (108 k-points, spin-polarised, light settings) on 4 vCPUs (AMD EPYC), summing to 58 s.", "r²SCAN single point (13 atoms, 320 k-points): 13 s on 16 vCPUs (AMD EPYC).", "r²SCAN relaxation (13 atoms, 160 k-points, 5 steps): 15 s on 16 vCPUs (AMD EPYC).", "r²SCAN single point with band energies (13 atoms, 160 k-points, bands at 136 k-points): 11 s on 16 vCPUs (AMD EPYC).", "Together these used 15 vCPU-minutes."]}}